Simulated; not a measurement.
{"formula": "Sr3Al3Ge2SbO14", "space_group": "P321", "property": "point defect", "of": {"defect": "interstitial H"}, "method": {"name": "HSE06 supercell at one k-point, with the atoms held where r²SCAN left them after a search in PBEsol, and corrected for its size", "program": "VASP 6.6.1, with our DFT code for the band gap and the permittivities, and pydefect 0.10.1 for the correction", "known_error": "Hydrogen's levels were 0.09 eV from measured ones on average in eight semiconductors, though in wide gaps it came out deep where a shallow state is also seen."}, "notes": ["Charges from +1 to −1 were calculated, in a supercell of 69 atoms whose images lie 9.7 Å apart. There, at one mean-value k-point, away from Γ, VASP relaxed eleven defect structures with PBEsol, and then, with r²SCAN, the best at each charge that the defect held. A relaxation stops, often at its first step in the second functional, once it is predicted to gain under 4 meV more in the first or 8 meV in the second, and that gain is counted. One that runs out of steps may have up to 50 meV left. The size correction (after Kumagai and Oba) uses a static permittivity of 9.5 to 12.5 by axis.", "VASP then ran HSE06 on four of the defect's structures and on the perfect cell, with the atoms held. Those are the states that were stable in r²SCAN or might become so, and the hybrid hasn't tested any other charge. The valence-band top is the perfect cell's highest level, moved by r²SCAN's step from its k-point to the true top, and the gap of 5.5 eV is HSE06's by our DFT code. These values leave out spin–orbit coupling, which hardly changes the ground state's gap.", "Only its likeliest places were calculated, so a lower one may have been missed. Only the nearest neighbours are listed, so longer bonds may be left out.", "The remaining notes are on the crystal's structure and ground state.", "The gap in r²SCAN is typically 20 to 30% too narrow, by our tests."], "caution": "Some of these results are doubtful; see the notes after them.", "values": {"host_band_gap_eV": 5.47, "stable_charges": [1, -1], "transition_levels": [{"charges": "+1/-1", "above_valence_band_eV": 4.13, "below_conduction_band_eV": 1.34}]}, "structure": {"cell": {"a": 8.311, "c": 5.051}, "sites": [["Sr", "3e", 0.4259, 0, 0], ["Al", "3f", 0.7512, 0, 0.5], ["Ge", "2d", "1/3", "2/3", 0.4771], ["Sb", "1a", 0, 0, 0], ["O", "2d", "1/3", "2/3", 0.8167], ["O", "6g", 0.0968, 0.2195, 0.7633], ["O", "6g", 0.1586, 0.6998, 0.334]], "relaxed_in": "r²SCAN", "starting_structure": "a calculated one from the Materials Cloud three-dimensional crystals database, as copied in the data set Massive Atomic Diversity"}, "ground_state": {"method": "r²SCAN", "program": "our DFT code", "energy_above_hull_meV_per_atom": 0, "magnetic_order": "none"}, "notes_on_the_results": {"notes": ["As the Fermi level rises through the gap, the defect's charge goes from +1 to −1. (+1/−1) lies 4.13 eV above the valence-band top and 1.34 eV below the conduction-band bottom. It takes more than one electron at once (negative U), and there the charge 0 lies 0.81 eV higher.", "Counting from the valence-band top, the study from r²SCAN's energies, in the same gap, has (+1/−1) at 4.02 eV.", "At a charge of +1, it has 1 O at 1.04 Å. At a charge of −1, it has 1 Ge at 1.68 Å and 1 Sr at 2.35 Å.", "HSE06 often makes so wide a gap too narrow, by a few tenths of an eV or, in the widest, by over 2 eV, so levels may lie further from one edge or both than is given, and one just inside the true gap may be missed."]}, "run_times": {"this_property": ["Our DFT code, r²SCAN single point (23 atoms, 36 k-points): 21 s on 4 vCPUs (Intel Xeon Platinum 8259CL).", "Our DFT code, HSE06 single point with band energies (23 atoms, 36 k-points, bands at 2 k-points): 74 s on 16 vCPUs (AMD EPYC).", "Our DFT code, r²SCAN single point with band energies (23 atoms, 72 k-points, bands at 4 k-points): 18 s on 4 vCPUs (AMD EPYC).", "Our DFT code, r²SCAN DFPT Γ-point phonons, permittivity and Born charges with their ground state (23 atoms, 36 k-points, further k-points of its own for the field's response): 71 s on 16 vCPUs (AMD EPYC).", "pydefect, finite-size charge corrections, 19 runs: 2 to 4 s each on 4 vCPUs (AMD EPYC), summing to 55 s.", "Its runs, timed or not, include those on the perfect crystal, and the semilocal search for the defect's structures."]}}